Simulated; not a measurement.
{"formula": "TiCoRhCu", "space_group": "Pmmm", "property": "optical response and colour of a metal", "method": {"name": "r²SCAN", "program": "dft", "known_error": "In our tests on 21 metals, its reflectance near 633 nm missed the measured one by 4 percentage points in the median, but by 19 to 28 in copper, TiN and AuAl₂, and in an earlier test by 38 in VN."}, "notes": ["The spectrum is that of independent particles, without local fields or spin–orbit coupling. The free electrons' damping isn't calculated, but taken as 0.1 eV. The transitions between bands are smeared by 0.1 eV, and their lifetimes, which would smooth peaks and dips, are left out.", "A reflectance is a flat surface's at normal incidence, and the colour is that of its mirror reflection in daylight. They and ε are means over polarisations. The film is free-standing and has that mean ε, and the sunlight is AM1.5G. The sphere is far smaller than the wavelength, and a value for a range is a mean over photon energy.", "r²SCAN puts the filled d bands of Cu too high, so any transitions from them begin too low, in a true metal by some tenths of an eV. These are the figures of the magnetic order that is given, and can change much with that order. The plasma energy and colour can be far off if the moments are false.", "The lowest plasmon is taken as the first energy at which ε₁ rises through zero with an ε₂ under 2, or under 5 if that zero is sharp. The strongest peak of energy loss can lie far higher. Over 8 eV ε₁ often grazes zero, so the plasmon can be many eV wide, and another zero could have counted. Its energy hasn't been tested against measurement.", "The remaining notes are on the crystal's structure and ground state.", "r²SCAN puts the magnetic metals Cr, Fe and Co too low in energy beside many of their compounds, so one that has been made can seem unstable, most of all where that element is among its competing phases.", "r²SCAN can give a metal moments that are too large, or that the real one lacks, and can choose the wrong order."], "values": {"unscreened_plasma_energy_of_free_electrons_eV": 3.75, "least_unscreened_plasma_energy_over_polarisations_eV": 2.91, "polarisation_of_plasmon_and_onset": "along b", "lowest_plasmon_eV": 11.45, "interband_onset_eV": null, "reflectance_percent": {"450 nm": 68, "550 nm": 67, "633 nm": 65, "650 nm": 65}, "permittivity_at_633_nm": {"ε1": 9.2, "ε2": 50}, "interband_ε2": {"0.5 eV": 25, "0.75 eV": 21, "1 eV": 25, "1.25 eV": 34, "1.5 eV": 42, "2 eV": 49, "3 eV": 20, "5 eV": 7.8}, "colour_CIELAB": {"L*": 85, "a*": -1, "b*": -1, "C*": 1}, "sunlight_absorbed_by_an_opaque_piece_percent": 38, "daylight_through_a_10_nm_film_percent": 8, "width_of_hyperbolic_range_eV": 0.0, "absorption_of_a_small_sphere_in_water_um2_per_um3": {"400 to 700 nm": 7.8, "700 to 1350 nm": 2.2}, "mean_interband_ε2_from_800_to_2500_nm": 29}, "structure": {"cell": {"a": 3.51, "b": 3.775, "c": 3.833}, "sites": [["Ti", "1a", 0, 0, 0], ["Co", "1d", 0.5, 0, 0.5], ["Rh", "1f", 0.5, 0.5, 0], ["Cu", "1g", 0, 0.5, 0.5]], "relaxed_in": "r²SCAN", "starting_structure": "a calculated one from the Alexandria database"}, "ground_state": {"method": "r²SCAN", "program": "dft", "energy_above_hull_meV_per_atom": 63, "magnetic_order": "ferromagnetic"}, "notes_on_the_results": {"notes": ["The free electrons' plasma energy is 3.75 eV (2.9 along a, 4.2 along b and 4.0 along c). The plasmon is given for light polarised along b, where the crystal conducts best. That polarisation's ε₁ first rises through zero at 0.74 eV, but with an ε₂ of 26 that is too damped to count as a plasmon. The lowest zero that is sharp, or has little loss, is the plasmon at 11.45 eV.", "Up to 8 eV, the mean ε₂ of the transitions between bands has a local peak of 50 at 1.9 eV. For light polarised along b, the ε₂ of the transitions between bands is already over 1 at 0.3 eV, the lowest energy that is looked at, so no onset is given. A clear window, in which it stays under 1 just above the plasmon, is looked for only where the plasmon lies under 5 eV.", "At 633 nm, depending on the polarisation, it reflects 66% along a, 65% along b and 64% along c, a contrast of 3 points by the unrounded values.", "The absorption of a small sphere of it in water has no strong, clear peak between 0.5 and 5 eV, but rises to 65 μm² per μm³ by 5 eV. The sphere's plasmon needs ε₁ near −3.5 and a small ε₂.", "From 0.39 eV to 0.74 eV, ε₁ is negative for one polarisation and positive for another. But to count as hyperbolic it has to be larger in size than ε₂ in both, and no such range is 0.05 eV wide. Within that stretch it comes nearest at 0.52 eV, where ε is 20 + 30i along a, −27 + 39i along b and −19 + 33i along c."]}, "run_times": {"this_property": ["r²SCAN single point with independent-particle optics (4 atoms, 4,200 k-points, 2,100-point k-mesh for the optics, 65 bands, k·p interpolation between the k-points, spin-polarised): 80 s on 16 vCPUs (AMD EPYC)."]}}